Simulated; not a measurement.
{"formula": "Ca8Zn2P", "space_group": "C2/m", "property": "relaxed structure and formation energy", "method": {"name": "r²SCAN", "program": "dft", "known_error": "On layered and molecular crystals in our tests, it missed measured formation enthalpies by 0.09 eV per atom on average, and without dispersion forces made volumes 4% too large. Its competing phases and elements may have used any of our builds. Put on one zero, their energies agreed within 0.13 meV per atom in nine of ten, but about one magnetic run in fifty ended in another state."}, "notes": ["A learned potential took the relaxation's first steps, and DFT finished it. No distortion of lower symmetry was looked for, except any that an order of spins or orbitals brings, so the crystal may be unstable against one.", "The hull is built from a list of measured and predicted phases of these elements, in the same method. Most of those were relaxed by a learned potential and then loosely by DFT, which in a few left the potential's cell as it was.", "The states at the Fermi level are averaged over about 0.1 eV.", "A label such as Ca1 counts that element's sites, in the structure's order.", "The formation energy is relative to fcc Ca, hcp Zn and black P (measured enthalpies usually start from red P or else from white P, which lies higher).", "Our list of phases has no other structure of this formula, so none was compared.", "r²SCAN can give a metal moments that are too large, or that the real one lacks, and can choose the wrong order."], "caution": "Some of these results are doubtful; see the notes after them.", "values": {"formation_energy_eV_per_atom": -0.337, "energy_above_hull_meV_per_atom": 63, "cohesive_energy_eV_per_atom": 2.43, "band_gap_eV": 0.0, "states_at_fermi_level_per_eV_per_atom": 0.64, "unenhanced_sommerfeld_coefficient_mJ_per_K2_per_mol_of_atoms": 1.51, "density_g_per_cm3": 2.11, "volume_Å3_per_atom": 34.45, "magnetic_order": "ferromagnetic", "kind_of_order_is_decided_in_this_method": false, "net_moment_μB_per_formula_unit": 0.88, "dimensions_of_bonding": 2, "is_polar": false, "nearest_neighbours_Å": {"Ca–P": 2.82, "Ca–Zn": 3.0}, "neighbours": {"Ca1": "2 Zn at 3.00 Å (89° apart) and 9 Ca at 3.84 to 3.99 Å", "Ca2": "1 P at 2.86 Å, 2 Zn at 3.15 Å and 5 Ca at 3.79 to 3.99 Å", "Ca3": "3 Zn (2 at 3.13 and 1 at 3.66 Å, the nearest two 84° apart) and 6 Ca at 3.85 to 3.97 Å", "Ca4": "2 P at 2.82 Å (96° apart), 1 Zn at 3.54 Å and 7 Ca at 3.78 to 3.94 Å", "Zn": "8 Ca (6 at 3.00 to 3.15 and 2 at 3.54 to 3.66 Å)", "P": "6 Ca (4 at 2.82 and 2 at 2.86 Å) [PCa₆ octahedron, angles 84 to 96°]"}, "lowest_mixture_of_other_formulas": [{"formula": "Ca2Zn", "space_group": "I4/mmm", "share_of_atoms": 0.545, "formation_energy_eV_per_atom": -0.171, "structure_is_by_analogy": true}, {"formula": "Ca5P3", "space_group": "P6_3/mcm", "share_of_atoms": 0.242, "formation_energy_eV_per_atom": -1.267, "structure_is_by_analogy": true}, {"formula": "Ca", "share_of_atoms": 0.212}], "energy_above_that_mixture_meV_per_atom": 63}, "structure": {"cell": {"a": 23.014, "b": 4.184, "c": 7.87, "beta": 89.77}, "sites": [["Ca", "4i", 0.1104, 0, 0.4763], ["Ca", "4i", 0.124, 0, 0.9822], ["Ca", "4i", 0.2631, 0, 0.7081], ["Ca", "4i", 0.4906, 0, 0.2389], ["Zn", "4i", 0.3382, 0, 0.2966], ["P", "2a", 0, 0, 0]], "relaxed_in": "r²SCAN", "before_relaxation": {"source": "a calculated one from the Alexandria database", "space_group": "C2/m", "cell": {"a": 22.885, "b": 4.222, "c": 7.839, "beta": 90.43}, "sites": [["Ca", "4i", 0.1096, 0, 0.4752], ["Ca", "4i", 0.1246, 0, 0.9827], ["Ca", "4i", 0.2643, 0, 0.7074], ["Ca", "4i", 0.4902, 0, 0.2386], ["Zn", "4i", 0.3377, 0, 0.2965], ["P", "2a", 0, 0, 0]]}}, "notes_on_the_results": {"notes": ["The strongest bonds, judged by their lengths, form layers, and the shortest contact between those is Ca–Ca at 3.90 Å.", "The magnetic order is undecided, since no order with opposed spins was tried.", "The Ca–Ca contact of 3.90 Å isn't counted as a bond, but is at most 5% longer than the bonds in Ca metal, so the crystal's bonding may well be three-dimensional after all."]}, "run_times": {"relaxation_and_ground_state": ["The learned potential PET-MAD, first guess at the structure, which DFT may not use (11 atoms): 14 s on 4 vCPUs (AMD EPYC).", "r²SCAN single point, 2 runs (11 atoms): 15 s (135 k-points, light settings) and 52 s (36 k-points, spin-polarised) on 4 vCPUs (AMD EPYC).", "r²SCAN single point, 4 runs (11 atoms): from 13 s (288 k-points) to 61 s (288 k-points, spin-polarised) on 16 vCPUs (AMD EPYC), summing to 2.0 min.", "r²SCAN relaxation, 4 runs (11 atoms): from 23 s (288 k-points, 6 steps) to 1.7 min (288 k-points, spin-polarised, 5 steps) on 16 vCPUs (AMD EPYC), summing to 3.5 min.", "r²SCAN single point with band energies (11 atoms, 288 k-points, bands at 180 k-points, spin-polarised): 74 s on 16 vCPUs (AMD EPYC).", "Together these used 1.9 vCPU-hours."]}}